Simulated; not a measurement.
{"formula": "Zr6ON5", "space_group": "C2/m", "property": "orbital make-up of the electronic states", "method": {"name": "r²SCAN, with Löwdin's projections of the states", "program": "our DFT code", "known_error": "In our tests on 61 crystals, our DFT code and VASP agreed within 0.05 eV on a centre and 1 point on a share nine times in ten, but another choice of orbitals often changes a share by 10 to 60% of itself, and typically moves a centre by 0.1 eV, or by 0.3 for an early metal's d and 0.7 for a metal's p."}, "notes": ["Our DFT code projects the states on free atoms' orbitals, made orthogonal by Löwdin's method, and our own script averages over energy, so counts and shares are approximate.", "A shell's centre is the mean energy of the middle 80% of its filled states, over all its element's atoms, and its marks are the means around their 10% and 90% points. Its count includes its share of the bonds, so a formally empty shell has one too.", "What a shell has below the lowest energy that is counted, as in the 2s bands of N, O and F, is left out, so its count can be short.", "Energies are from the Fermi level, and states are counted down to −12 eV. A shell may have gaps between its marks, so its centre is a mean and needn't be a level. Weight in a distant band can pull a mark far out, and the centre too.", "Densities of states are of both spins, and are converged to about 5%, except beside narrow peaks and in dips. Those at the Fermi level are averaged over about 0.1 eV, so beside a steep edge they take in its tail.", "The rest of the states lies in shells that aren't named, such as most elements' outer s, or in no orbital, as between the atoms. Most metals' empty p shells aren't projected on, so their neighbours' counts and shares take in part of that weight."], "structure": {"cell": {"a": 5.622, "b": 9.742, "c": 5.618, "beta": 109.52}, "sites": [["Zr", "4i", 0.258, 0, 0.7385], ["Zr", "8j", 0.2423, 0.3276, 0.7437], ["O", "2a", 0, 0, 0], ["N", "2d", 0, 0.5, 0.5], ["N", "4g", 0, 0.3348, 0], ["N", "4h", 0, 0.1641, 0.5]], "relaxed_in": "r²SCAN", "starting_structure": "a calculated one from the Alexandria database"}, "values": {"filled_shells": {"Zr 4d": {"electrons_per_atom": 2.5, "centre_eV": -4.22, "lower_mark_eV": -7.1, "upper_mark_eV": -0.5}, "O 2p": {"electrons_per_atom": 5.0, "centre_eV": -7.01, "lower_mark_eV": -7.8, "upper_mark_eV": -4.9}, "N 2p": {"electrons_per_atom": 4.1, "centre_eV": -5.53, "lower_mark_eV": -6.9, "upper_mark_eV": -4.0}}, "states_at_the_fermi_level_per_eV_per_atom": 0.37, "mean_states_per_eV_per_atom_in_ranges_from_the_fermi_level": {"−1.5 to 0 eV": 0.25, "−0.3 to 0 eV": 0.32, "0 to 0.3 eV": 0.4, "0 to 1.5 eV": 0.4}, "shares_at_the_fermi_level_percent": {"Zr 4d": 81, "N 2p": 13, "O 2p": 2, "the rest": 4}, "states_at_the_fermi_level_per_eV_per_atom_of_its_element": {"Zr 4d": 0.6, "O 2p": 0.094, "N 2p": 0.12}}, "ground_state": {"method": "r²SCAN", "program": "our DFT code", "energy_above_hull_meV_per_atom": 53, "magnetic_order": "none"}, "notes_on_the_results": {"notes": ["Within 1.5 eV of the Fermi level the density of states, per eV and atom and averaged over about 0.1 eV, is highest (0.45) at +1.40 eV. Within 1.5 eV of the Fermi level it is lowest (0.21) at the lower end of that range."]}, "run_times": {"this_property": ["Our DFT code, r²SCAN single point with density of states (12 atoms, 448 k-points, 2,548-point k-mesh for the density of states): 41 s on 16 vCPUs (AMD EPYC)."]}}